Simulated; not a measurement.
{"formula": "SrCd(SO4)2", "space_group": "P-3", "property": "electric field gradients and quadrupole couplings", "method": {"name": "r²SCAN", "program": "dft", "known_error": "In our tests on 74 crystals, 83 quadrupole couplings of various elements lay typically 10% from the measured ones, and within 25% four times in five, though small ones can be far off."}, "notes": ["The gradients are for atoms at rest. Vzz is the tensor's principal value of largest size. A coupling is the size of eQVzz/h, for the isotope's tabulated quadrupole moment Q (Stone, IAEA, INDC(NDS)-0833, 2021). A site's number counts its element's sites in the structure's order.", "The remaining notes are on the crystal's structure and ground state.", "The gap in r²SCAN is typically 20 to 30% too narrow, by our tests."], "values": {"sites": {"Sr": {"Vzz_1e21_V_per_m2": -3.32, "asymmetry": 0.0, "isotope": "87Sr", "quadrupole_coupling_size_MHz": 24.5, "highest_NQR_line_MHz": 4.08}, "Cd": {"Vzz_1e21_V_per_m2": -6.19, "asymmetry": 0.0}, "S": {"Vzz_1e21_V_per_m2": -0.93, "asymmetry": 0.0, "isotope": "33S", "quadrupole_coupling_size_MHz": 1.56, "highest_NQR_line_MHz": 0.781}, "O1": {"Vzz_1e21_V_per_m2": 12.9, "asymmetry": 0.0, "Vzz_axis": "along c (towards a neighbouring S)", "isotope": "17O", "quadrupole_coupling_size_MHz": 7.96, "highest_NQR_line_MHz": 2.39}, "O2": {"Vzz_1e21_V_per_m2": 13.7, "asymmetry": 0.16, "Vzz_axis": "towards a neighbouring S", "isotope": "17O", "quadrupole_coupling_size_MHz": 8.5, "highest_NQR_line_MHz": 2.54}}}, "structure": {"cell": {"a": 5.024, "c": 7.526}, "sites": [["Sr", "1a", 0, 0, 0], ["Cd", "1b", 0, 0, 0.5], ["S", "2d", "1/3", "2/3", 0.2299], ["O", "2d", "1/3", "2/3", 0.0337], ["O", "6g", 0.089, 0.3615, 0.2919]], "relaxed_in": "r²SCAN", "starting_structure": "a calculated one from the Alexandria database"}, "ground_state": {"method": "r²SCAN", "program": "dft", "energy_above_hull_meV_per_atom": 35, "magnetic_order": "none"}, "notes_on_the_results": {"notes": ["By Löwdin's projections, O1's p orbital along the axis of Vzz holds 1.44 electrons, and the two across it 1.77 each on average; O2's p orbital along the axis of Vzz holds 1.46 electrons, and the two across it 1.80 each on average. These counts move charge from anions to cations, so they compare only between sites with like neighbours, and to about 0.03 electron. In our tests such counts followed large changes of a gradient, but not always those of about 10%."]}, "run_times": {"this_property": ["r²SCAN single point with electric field gradients (12 atoms, 288 k-points): 9 s on 4 vCPUs (Intel Xeon).", "r²SCAN single point (12 atoms, 288 k-points): 19 s on 4 vCPUs (Intel Xeon).", "Together these used 1.9 vCPU-minutes."]}}